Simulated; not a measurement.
{"formula": "C20H20S4Sn", "space_group": "I-4", "property": "effective masses", "method": {"name": "r²SCAN+rVV10 without spin–orbit coupling or phonons, as the bare bands' conductivity masses, averaged over each edge's carriers at 300 K", "program": "The DFT code and BoltzTraP2 26.3.1"}, "notes": ["A carrier's mass is the harmonic mean over directions.", "The distance to the next band is the least at one k-point, among the states within 0.1 eV of the edge.", "A density-of-states mass gives the effective density of states at 300 K, and can lie under the conductivity mass where a band isn't parabolic.", "Coordinates of k are in the reciprocal axes of the conventional cell.", "The remaining notes are on the crystal's structure and ground state.", "In a crystal of molecules, the gap in r²SCAN+rVV10 was typically 35 to 45% narrower than by G₀W₀ in our tests."], "caution": "Some of these results are doubtful; see the notes after them.", "structure": {"cell": {"a": 11.426, "c": 7.587}, "sites": [["Sn", "2a", 0, 0, 0], ["C", "8g", 0.0032, 0.1585, 0.3396], ["C", "8g", 0.0127, 0.7058, 0.6116], ["C", "8g", 0.0391, 0.8581, 0.1713], ["C", "8g", 0.042, 0.7409, 0.4265], ["C", "8g", 0.1186, 0.6811, 0.3202], ["H", "8g", 0.0077, 0.6108, 0.6238], ["H", "8g", 0.0654, 0.0999, 0.4013], ["H", "8g", 0.0709, 0.2573, 0.6535], ["H", "8g", 0.08, 0.7358, 0.7041], ["H", "8g", 0.1016, 0.3343, 0.1497], ["S", "8g", 0.1352, 0.7475, 0.1198]], "relaxed_in": "r²SCAN+rVV10", "starting_structure": "a measured one from the Crystallography Open Database"}, "values": {"electron_mass_mₑ": 2.9, "electron_masses_by_direction_mₑ": {"in the ab plane": 2.7, "along c": 3.5}, "electron_density_of_states_mass_mₑ": 4.3, "effective_density_of_conduction_states_at_300_K_per_cm3": 2.2e+20, "conduction_bottom_at": "zone-boundary point k = (0.5, 0.5, 0)", "distance_to_the_next_conduction_band_eV": 0.03, "hole_mass_mₑ": 23, "hole_masses_by_direction_mₑ": {"in the ab plane": 21, "along c": 29}, "hole_density_of_states_mass_mₑ": 16, "effective_density_of_valence_states_at_300_K_per_cm3": 1.6e+21, "valence_top_at": "zone-boundary point k = (0.5, 0.5, 0)", "distance_to_the_next_valence_band_eV": 0.08}, "ground_state": {"method": "r²SCAN+rVV10", "program": "dft", "energy_above_hull_meV_per_atom": 217, "magnetic_order": "none"}, "notes_on_the_results": {"on_the_method": {"known_error": "We have no test on crystals of molecules or on bands as narrow as its holes', whose masses depend strongly on the functional, and whose real carriers often hop as small polarons."}}, "run_times": {"this_property": ["r²SCAN+rVV10 single point with band energies, 6 runs (45 atoms, 3×3×3 k-mesh): from 5 s (bands at 1 k-point) to 1.8 min (bands at 320 k-points) on 16 vCPUs, summing to 4.9 min.", "BoltzTraP2, band interpolation and Boltzmann transport (45 atoms, 8 bands, 295 irreducible k-points): 4 s on 4 vCPUs (AMD EPYC).", "Together these used 78 vCPU-minutes."]}}